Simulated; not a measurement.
{"formula": "La2Mg4NiRu", "space_group": "Amm2", "property": "Bader charges", "method": {"name": "r²SCAN, with Bader's analysis of the density", "program": "our DFT code", "known_error": "In our tests on over 100 crystals, our DFT code's and VASP's mean charges of an element differed by 0.01 e in the median, and by about 0.3 e at most, in perchlorates, where our DFT code's match a calculation with all the electrons."}, "notes": ["A Bader charge is not an oxidation state: in a salt it's usually smaller, and in an alloy it also counts how the atoms share the space.", "Our own script averages the atoms' charges, and gives any maximum of the density on a bond between two like atoms of a non-metal or metalloid to those atoms.", "Electrons between the atoms, as in an electride, count as an atom's unless the density has a maximum there."], "values": {"mean_charges_e": {"La": 0.99, "Mg": 0.99, "Ni": -2.66, "Ru": -3.27}, "mean_basin_volumes_Å3": {"La": 26.6, "Mg": 12.6, "Ni": 35.4, "Ru": 42.5}}, "structure": {"cell": {"a": 8.758, "b": 3.983, "c": 10.411}, "sites": [["La", "2a", 0, 0, 0], ["La", "2b", 0.5, 0, 0.1404], ["Mg", "4c", 0.1917, 0, 0.7223], ["Mg", "4c", 0.3064, 0, 0.4146], ["Ni", "2a", 0, 0, 0.3013], ["Ru", "2b", 0.5, 0, 0.8221]], "relaxed_in": "r²SCAN", "starting_structure": "a calculated one from the Open Quantum Materials Database"}, "ground_state": {"method": "r²SCAN", "program": "our DFT code", "energy_above_hull_meV_per_atom": 28, "magnetic_order": "none"}, "run_times": {"this_property": ["Our DFT code, r²SCAN single point with Bader charges (8 atoms, 600 k-points): 57 s on 4 vCPUs (AMD EPYC)."]}}